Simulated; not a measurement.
{"formula": "Sr3EuCl8", "space_group": "I4/mmm", "property": "magnetic ground state among collinear orders", "method": {"name": "r²SCAN+rVV10", "program": "dft", "known_error": "On compounds whose moments are Eu's in our tests, it told rightly whether a magnet has a net moment or is an antiferromagnet in 40 of 65, gave a net moment to 25 of the 51 antiferromagnets, and gave moments to all 6 that have no magnetic order. Its competing phases and elements may have used any of our builds. Put on one zero, their energies agreed within 0.13 meV per atom in nine of ten, but about one magnetic run in fifty ended in another state."}, "notes": ["The moments are spins alone, and a site's is that within a sphere whose radius is about 0.4 of its atom's shortest bond.", "r²SCAN can make the volume of a compound of divalent Eu 5% too small.", "r²SCAN puts europium's filled 4f states too high, so the real gap may be much wider than r²SCAN's."], "caution": "Some of these results are doubtful; see the notes after them.", "structure": {"cell": {"a": 6.938, "c": 13.875}, "sites": [["Sr", "2a", 0, 0, 0], ["Sr", "4d", 0, 0.5, 0.25], ["Eu", "2b", 0, 0, 0.5], ["Cl", "16m", 0.2493, 0.2493, 0.3753]], "relaxed_in": "r²SCAN+rVV10", "starting_structure": "a calculated one, made by putting other elements into a structure from the Materials Project or the Crystallography Open Database and relaxing it with the learned potential PET-OMat"}, "values": {"magnetic_order": "ferromagnetic", "kind_of_order_is_decided_in_this_method": false, "net_moment_μB_per_formula_unit": 7.0, "magnetisation_T": 0.24, "site_moments_μB": {"Eu": 6.9}, "list_of_orders": [{"order": "parallel spins", "energy_meV_per_magnetic_atom": 0}, {"order": "spins opposed in none of the Eu–Eu pairs at 6.94 Å and all at 8.50 Å", "energy_meV_per_magnetic_atom": 0.0}, {"order": "spins opposed in half of the Eu–Eu pairs at 6.94 Å and half at 8.50 Å", "energy_meV_per_magnetic_atom": 0.0}, {"order": "spins opposed in all of the Eu–Eu pairs at 6.94 Å and half at 8.50 Å", "energy_meV_per_magnetic_atom": 0.1}]}, "ground_state": {"method": "r²SCAN+rVV10", "program": "dft", "energy_above_hull_meV_per_atom": 13}, "notes_on_the_results": {"notes": ["By their coarse meshes of k-points, the list's energies can be several meV off.", "The lowest orders that were compared lie within 1 meV per magnetic atom of each other, so in this method the crystal would order only below about 10 K, if at all, unless other pairs of spins couple more strongly.", "The magnetic order is undecided, since the lowest states are too close to rank with confidence. One of them has opposed spins and no net moment, and the values are for another.", "This is the lowest state found from four collinear starts. The list's distances and energies, per Eu, are from rougher runs with fewer k-points, on the structure relaxed from parallel spins. With the full k-points, and relaxed only where that promised a gain, the best other state lies within 0.1 meV per Eu of it. The gap depends on the order: in r²SCAN+rVV10 and on the same k-points, another state, with opposed spins and no net moment, has a gap that is 0.08 eV wider."]}}